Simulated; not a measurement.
{"formula": "Co2PdP", "space_group": "Cmcm", "property": "magnetic ground state among collinear orders", "method": {"name": "r²SCAN", "program": "dft", "known_error": "On metals of V to Ni other than oxides and halides in our tests, it told rightly whether a magnet has a net moment or is an antiferromagnet in 82 of 96, made strong magnets' net moments 14% too large on average, and gave moments to 13 of 22 that have no magnetic order. Its competing phases and elements may have used any of our builds. Put on one zero, their energies agreed within 0.13 meV per atom in nine of ten, but about one magnetic run in fifty ended in another state."}, "notes": ["The moments are spins alone, and a site's is that within a sphere whose radius is about 0.4 of its atom's shortest bond.", "Moments that are too large can reverse the polarisation's sign, as they do in iron.", "r²SCAN puts the magnetic metals Cr, Fe and Co too low in energy beside many of their compounds, so one that has been made can seem unstable, most of all where that element is among its competing phases.", "In our tests r²SCAN made most magnetic metals' net moments too large, a few by over half. A weak moment can be several times too large, and even a large one may not be real."], "caution": "Some of these results are doubtful; see the notes after them.", "values": {"magnetic_order": "ferromagnetic", "kind_of_order_is_decided_in_this_method": true, "net_moment_μB_per_formula_unit": 2.26, "magnetisation_T": 0.55, "site_moments_μB": {"Co": 1.17, "Pd": 0.05, "P": -0.04}, "spin_polarisation_at_fermi_level_percent": -28, "list_of_orders": [{"order": "parallel spins", "energy_meV_per_magnetic_atom": 0}, {"order": "spins opposed in none of the Co–Co pairs at 2.47 Å, none at 2.55 Å and half at 2.60 Å", "energy_meV_per_magnetic_atom": 32}, {"order": "spins opposed in none of the Co–Co pairs at 2.47 Å, all at 2.55 Å and none at 2.60 Å", "energy_meV_per_magnetic_atom": 33}, {"order": "spins opposed in none of the Co–Co pairs at 2.47 Å, half at 2.55 Å and 1/4 at 2.60 Å", "energy_meV_per_magnetic_atom": 33}, {"order": "spins opposed in all of the Co–Co pairs at 2.47 Å, none at 2.55 Å and none at 2.60 Å", "energy_meV_per_magnetic_atom": 44}]}, "structure": {"cell": {"a": 3.552, "b": 8.455, "c": 6.317}, "sites": [["Co", "8f", 0, 0.145, 0.0546], ["Pd", "4c", 0, 0.444, 0.25], ["P", "4c", 0, 0.7237, 0.25]], "relaxed_in": "r²SCAN", "starting_structure": "a guess, made by putting other elements into another crystal's structure, and relaxing or resizing it with learned potentials"}, "ground_state": {"method": "r²SCAN", "program": "dft", "energy_above_hull_meV_per_atom": 104}, "notes_on_the_results": {"notes": ["By their coarse meshes of k-points, the list's energies can be several meV off.", "The polarisation is averaged over about 0.1 eV, and is negative since it favours the minority spin.", "This is the lowest state found from 14 collinear starts. The list's distances and energies, per Co, are from rougher runs with fewer k-points, on the structure relaxed from parallel spins. With the two compared states relaxed and with the full k-points, the best other state lies 27 meV per Co higher. The list leaves out further states, from +81 up."]}}